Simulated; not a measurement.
{"formula": "C19H14Cl2O3", "space_group": "P2_1", "property": "Bader charges", "method": {"name": "r²SCAN+rVV10, with Bader's analysis of the density", "program": "our DFT code", "known_error": "In our tests on over 100 crystals, our DFT code's and VASP's mean charges of an element differed by 0.01 e in the median, and by about 0.3 e at most, in perchlorates, where our DFT code's match a calculation with all the electrons."}, "notes": ["Sites are numbered by element in the order of the structure's list, and are given only where an element's atoms differ by 0.05 e or more.", "A Bader charge is not an oxidation state: in a salt it's usually smaller, and in an alloy it also counts how the atoms share the space.", "Our own script averages the atoms' charges, and gives any maximum of the density on a bond between two like atoms of a non-metal or metalloid to those atoms.", "The remaining notes are on the crystal's structure and ground state.", "In a crystal of molecules, the gap in r²SCAN+rVV10 was typically 35 to 45% narrower than by G₀W₀ in our tests."], "values": {"mean_charges_e": {"C": 0.15, "H": 0.08, "O": -1.19, "Cl": -0.23}, "charges_of_unlike_sites_e": {"C1": -0.03, "C2": 1.59, "C3": -0.07, "C4": -0.03, "C5": -0.04, "C6": -0.04, "C7": 0.44, "C8": 0.08, "C9": -0.03, "C10": -0.04, "C11": 0.01, "C12": -0.05, "C13": 1.01, "C14": 0.08, "C15": 0.06, "C16": -0.03, "C17": -0.04, "C18": 0.0, "C19": -0.01, "H1": 0.1, "H2": 0.08, "H3": 0.06, "H4": 0.08, "H5": 0.11, "H6": 0.12, "H7": 0.11, "H8": 0.07, "H9": 0.05, "H10": 0.06, "H11": 0.06, "H12": 0.1, "H13": 0.08, "H14": 0.09, "O1": -1.11, "O2": -1.24, "O3": -1.21}, "mean_basin_volumes_Å3": {"C": 10.1, "H": 6.2, "O": 16.9, "Cl": 29.3}}, "structure": {"cell": {"a": 8.017, "b": 5.527, "c": 17.986, "beta": 92.46}, "sites": [["C", "2a", 0.0054, -0.004, 0.1736], ["C", "2a", 0.0358, 0.9421, 0.2529], ["C", "2a", 0.1397, 0.6127, 0.8348], ["C", "2a", 0.1387, 0.1573, 0.4472], ["C", "2a", 0.1812, 0.3592, 0.4055], ["C", "2a", 0.1957, 0.1385, 0.5208], ["C", "2a", 0.2157, 0.6382, 0.7613], ["C", "2a", 0.2667, 0.3749, 0.0941], ["C", "2a", 0.2809, 0.5404, 0.4376], ["C", "2a", 0.2946, 0.3213, 0.5538], ["C", "2a", 0.2936, 0.4592, 0.1664], ["C", "2a", 0.3373, 0.5227, 0.5115], ["C", "2a", 0.3492, 0.2916, 0.633], ["C", "2a", 0.353, 0.1718, 0.0708], ["C", "2a", 0.3853, 0.5081, 0.756], ["C", "2a", 0.4047, 0.3416, 0.2152], ["C", "2a", 0.4338, 0.5, 0.6746], ["C", "2a", 0.4621, 0.052, 0.1203], ["C", "2a", 0.4891, 0.1351, 0.1929], ["H", "2a", 0.0903, 0.945, 0.1314], ["H", "2a", 0.0611, 0.0163, 0.4222], ["H", "2a", 0.1349, 0.3777, 0.3483], ["H", "2a", 0.1629, -0.0162, 0.5541], ["H", "2a", 0.1984, 0.6778, 0.8863], ["H", "2a", 0.2309, 0.8273, 0.7444], ["H", "2a", 0.2272, 0.6162, 0.1854], ["H", "2a", 0.3107, 0.6981, 0.405], ["H", "2a", 0.3701, 0.3219, 0.7753], ["H", "2a", 0.4076, 0.6731, 0.6476], ["H", "2a", 0.4148, 0.6658, 0.5355], ["H", "2a", 0.425, 0.4129, 0.271], ["H", "2a", 0.4312, 0.9684, 0.3271], ["H", "2a", 0.4734, 0.3929, 0.8988], ["O", "2a", 0.0955, 0.5299, 0.7096], ["O", "2a", 0.1517, 0.84, 0.2847], ["O", "2a", 0.3299, 0.0981, 0.6646], ["Cl", "2a", 0.121, 0.5184, 0.0361], ["Cl", "2a", 0.327, 0.0651, 0.9807]], "relaxed_in": "r²SCAN+rVV10", "starting_structure": "a measured one from the Crystallography Open Database"}, "ground_state": {"method": "r²SCAN+rVV10", "program": "our DFT code", "energy_above_hull_meV_per_atom": 235, "magnetic_order": "none"}, "notes_on_the_results": {"notes": ["The basins leave out 3% of the cell, where the density is under 0.001 electrons per bohr³."]}, "run_times": {"this_property": ["Our DFT code, r²SCAN+rVV10 single point with Bader charges (76 atoms, 60 k-points): 92 s on 16 vCPUs (Intel Xeon)."]}}